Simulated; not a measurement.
{"formula": "Cs2CoCrSe4", "space_group": "Fddd", "property": "altermagnetism and spin splitting", "method": {"name": "r²SCAN+rVV10", "program": "dft", "known_error": "Its classing of a given order agreed with a second analysis for all 137 antiferromagnets in our tests, so it is as sure as the calculated order and structure."}, "notes": ["These values belong to the calculated collinear order, which may well not be the real one, and another order would have others.", "The remaining notes are on the crystal's structure and ground state.", "A non-collinear magnetic order, of which none was calculated, may be lower.", "Without a U, r²SCAN+rVV10 can turn an insulating sulfide or selenide with moments into a metal, as r²SCAN did GaV₄S₈ in our tests, though most such metals had no gap in HSE06 either.", "r²SCAN+rVV10 can give a metal moments that are too large, or that the real one lacks, and can choose the wrong order."], "caution": "The crystal's structure or ground state is in some doubt; see the notes after the results.", "values": {"is_altermagnet": false, "largest_spin_moment_within_a_sphere_μB": 2.28}, "structure": {"origin_choice": 2, "cell": {"a": 5.829, "b": 13.961, "c": 25.048}, "sites": [["Cs", "16g", 0.125, 0.125, 0.4472], ["Co", "8a", 0.125, 0.125, 0.125], ["Cr", "8b", 0.125, 0.125, 0.625], ["Se", "32h", 0.1205, 0.2818, 0.9265]], "relaxed_in": "r²SCAN+rVV10", "starting_structure": "a calculated one from the Alexandria database"}, "ground_state": {"method": "r²SCAN+rVV10", "program": "dft", "energy_above_hull_meV_per_atom": 29, "magnetic_order": "antiferromagnetic"}, "notes_on_the_results": {"notes": ["In the calculated order, spins are opposed in all of the Co–Cr pairs at 2.91 Å. The real crystal's pattern can be another.", "It isn't an altermagnet, since a translation takes one spin's atoms to the other's, which makes the two spins' bands the same at every k-point. None of the orders that were searched is one.", "The remaining notes are on the crystal's structure and ground state.", "In its magnetic order, a distortion shifts atoms by up to 0.01 Å, which is averaged out in the structure that is given."]}}